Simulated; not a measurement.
{"formula": "Ti2TaPt3", "space_group": "Imma", "property": "magnetic ground state among collinear orders", "method": {"name": "r²SCAN", "program": "dft", "known_error": "On metals with no moment on V to Ni or in an f shell in our tests, it told rightly whether a magnet has a net moment or is an antiferromagnet in 4 of 7, gave moments to 7 of 18 that have no magnetic order, and made weak magnets' moments several times too large. Its competing phases and elements may have used any of our builds. Put on one zero, their energies agreed within 0.13 meV per atom in nine of ten, but about one magnetic run in fifty ended in another state."}, "notes": ["The moments are spins alone, and a site's is that within a sphere whose radius is about 0.4 of its atom's shortest bond.", "A label such as Ti1 counts that element's sites, in the structure's order.", "The values with spin–orbit coupling rest on a further run, with no atom moved and the spins started along c. All the others leave it out.", "The polarisation is averaged over about 0.1 eV.", "r²SCAN can give a metal moments that are too large, or that the real one lacks, and can choose the wrong order."], "caution": "Some of these results are doubtful; see the notes after them.", "structure": {"cell": {"a": 3.974, "b": 7.929, "c": 11.888}, "sites": [["Ti", "4e", 0, 0.25, 0.1659], ["Ti", "4e", 0, 0.25, 0.5025], ["Ta", "4e", 0, 0.25, 0.8313], ["Pt", "4a", 0, 0, 0], ["Pt", "8h", 0, 0.0047, 0.3339]], "relaxed_in": "r²SCAN", "starting_structure": "a calculated one from the Alexandria database"}, "values": {"magnetic_order": "ferromagnetic", "kind_of_order_is_decided_in_this_method": false, "net_moment_μB_per_formula_unit": 1.11, "magnetisation_T": 0.14, "site_moments_μB": {"Ti1": 0.59, "Ti2": 0.42, "Ta": -0.06}, "spin_polarisation_at_fermi_level_percent": 9, "with_spin_orbit": {"sizes_of_spin_moments_μB": {"Ti": {"from": 0.45, "to": 0.61}}, "net_spin_moment_μB_per_formula_unit": 1.17}, "without_it_on_the_same_k_points": {"sizes_of_spin_moments_μB": {"Ti": {"from": 0.45, "to": 0.62}}, "net_spin_moment_μB_per_formula_unit": 1.2}, "list_of_orders": [{"order": "parallel spins", "energy_meV_per_magnetic_atom": 0}, {"order": "spins opposed in none of the Ti1–Ti1 pairs at 2.82 Å and half of the Ti2–Ti2 pairs at 3.97 Å", "energy_meV_per_magnetic_atom": 1.7}, {"order": "spins opposed in none of the Ti1–Ti1 pairs at 2.82 Å and 1/4 of the Ti2–Ti2 pairs at 3.97 Å", "energy_meV_per_magnetic_atom": 3.9}, {"order": "spins opposed in all of the Ti1–Ti1 pairs at 2.82 Å and half of the Ti2–Ti2 pairs at 3.97 Å", "energy_meV_per_magnetic_atom": 14.0}]}, "ground_state": {"method": "r²SCAN", "program": "dft", "energy_above_hull_meV_per_atom": 22}, "notes_on_the_results": {"notes": ["By their coarse meshes of k-points, the list's energies can be several meV off.", "The magnetic order is undecided, since the lowest states are too close to rank with confidence. One of them has opposed spins and no net moment, and the values are for another.", "This is the lowest state found from 21 collinear starts. The list's distances and energies, per Ti, are from rougher runs with fewer k-points, on the structure relaxed from parallel spins. With the full k-points, and relaxed only where that promised a gain, the best other state lies 0.6 meV per Ti higher. The list leaves out further states, from +14.9 up."]}}